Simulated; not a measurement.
{"formula": "CaFeAl3", "space_group": "Pm-3m", "property": "optical response and colour of a metal", "method": {"name": "r²SCAN", "program": "dft", "known_error": "In our tests on 21 metals, its reflectance near 633 nm missed the measured one by 4 percentage points in the median, but by 19 to 28 in copper, TiN and AuAl₂, and in an earlier test by 38 in VN."}, "notes": ["The spectrum is that of independent particles, without local fields or spin–orbit coupling. The free electrons' damping isn't calculated, but taken as 0.1 eV. The transitions between bands are smeared by 0.1 eV, and their lifetimes, which would smooth peaks and dips, are left out.", "A reflectance is a flat surface's at normal incidence, and the colour is that of its mirror reflection in daylight. They and ε are means over polarisations. The film is free-standing and has that mean ε, and the sunlight is AM1.5G. The sphere is far smaller than the wavelength, and a value for a range is a mean over photon energy.", "These are the figures of the magnetic order that is given, and can change much with that order. The plasma energy and colour can be far off if the moments are false.", "The lowest plasmon is taken as the first energy at which ε₁ rises through zero with an ε₂ under 2, or under 5 if that zero is sharp. The strongest peak of energy loss can lie far higher. Over 8 eV ε₁ often grazes zero, so the plasmon can be many eV wide, and another zero could have counted. Its energy hasn't been tested against measurement.", "The remaining notes are on the crystal's structure and ground state.", "r²SCAN puts the magnetic metals Cr, Fe and Co too low in energy beside many of their compounds, so one that has been made can seem unstable, most of all where that element is among its competing phases.", "r²SCAN can give a metal moments that are too large, or that the real one lacks, and can choose the wrong order."], "structure": {"cell": {"a": 4.549}, "sites": [["Ca", "1a", 0, 0, 0], ["Fe", "1b", 0.5, 0.5, 0.5], ["Al", "3c", 0, 0.5, 0.5]], "relaxed_in": "r²SCAN", "starting_structure": "a calculated one from the Alexandria database"}, "values": {"unscreened_plasma_energy_of_free_electrons_eV": 2.02, "lowest_plasmon_eV": 13.88, "interband_onset_eV": null, "reflectance_percent": {"450 nm": 49, "550 nm": 46, "633 nm": 45, "650 nm": 44}, "permittivity_at_633_nm": {"ε1": 16, "ε2": 14}, "interband_ε2": {"0.5 eV": 11, "0.75 eV": 7.8, "1 eV": 6.4, "1.25 eV": 5.6, "1.5 eV": 8.2, "2 eV": 14, "3 eV": 19, "5 eV": 9.2}, "colour_CIELAB": {"L*": 73, "a*": -1, "b*": -4, "C*": 4}, "sunlight_absorbed_by_an_opaque_piece_percent": 58, "daylight_through_a_10_nm_film_percent": 24, "absorption_of_a_small_sphere_in_water_um2_per_um3": {"400 to 700 nm": 8.5, "700 to 1350 nm": 2.6}, "mean_interband_ε2_from_800_to_2500_nm": 7.3}, "ground_state": {"method": "r²SCAN", "program": "dft", "energy_above_hull_meV_per_atom": 140, "magnetic_order": "ferromagnetic"}, "notes_on_the_results": {"notes": ["The mean ε₁ first rises through zero at 0.50 eV, but with an ε₂ of 14 that is too damped to count as a plasmon. The lowest zero that is sharp, or has little loss, is the plasmon at 13.88 eV.", "Up to 8 eV, the mean ε₂ of the transitions between bands has local peaks of 22 at 2.6 eV and 18 at 3.7 eV. It is already over 1 at 0.3 eV, the lowest energy that is looked at, so no onset is given. A clear window, in which it stays under 1 just above the plasmon, is looked for only where the plasmon lies under 5 eV.", "The absorption of a small sphere of it in water has no strong, clear peak between 0.5 and 5 eV, but rises to 58 μm² per μm³ by 5 eV. The sphere's plasmon needs ε₁ near −3.5 and a small ε₂."]}, "run_times": {"this_property": ["r²SCAN single point with independent-particle optics (5 atoms, 11×11×11 k-mesh, 58 bands, k·p interpolation between the k-points, spin-polarised): 23 s on 4 vCPUs (AMD EPYC)."]}}